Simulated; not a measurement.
{"formula": "Mn2FePt5", "space_group": "Cmmm", "property": "electric field gradients and quadrupole couplings", "method": {"name": "r²SCAN", "program": "dft", "known_error": "These runs use the DFT code's usual PAW data, as the ground state did."}, "notes": ["The gradients are for atoms at rest. Vzz is the tensor's principal value of largest size. A coupling is the size of eQVzz/h, for the isotope's tabulated quadrupole moment Q (Stone, IAEA, INDC(NDS)-0833, 2021). A site's number counts its element's sites in the structure's order.", "Spin–orbit coupling is left out, which can move the gradients at and beside Pt. In our tests it moved some heavy elements' by next to nothing, and Bi's in Bi₂Se₃ by over half.", "The gradients are those of the magnetic state, whose order, uneven filling of the orbitals or slight distortion can give a site a gradient or an asymmetry that the structure's symmetry forbids. Where it makes a site's atoms differ, the largest is given. An NQR line leaves out the hyperfine field of that order, which would split it.", "The remaining notes are on the crystal's structure and ground state.", "r²SCAN puts the magnetic metals Cr, Fe and Co too low in energy beside many of their compounds, so one that has been made can seem unstable, most of all where that element is among its competing phases.", "r²SCAN can give a metal moments that are too large, or that the real one lacks, and can choose the wrong order."], "caution": "Some of these results are doubtful; see the notes after them.", "values": {"sites": {"Mn": {"Vzz_1e21_V_per_m2": -0.53, "asymmetry": 0.33, "isotope": "55Mn", "quadrupole_coupling_size_MHz": 4.19, "highest_NQR_line_MHz": 1.23}, "Fe": {"Vzz_1e21_V_per_m2": 3.2, "asymmetry": 0.25}, "Pt1": {"Vzz_1e21_V_per_m2": 8.02, "asymmetry": 0.13, "Vzz_axis": "along c"}, "Pt2": {"Vzz_1e21_V_per_m2": 9.42, "asymmetry": 0.97, "Vzz_axis": "at 51° to its shortest bond (to Mn)"}, "Pt3": {"Vzz_1e21_V_per_m2": 6.34, "asymmetry": 0.56, "Vzz_axis": "along a"}}}, "structure": {"cell": {"a": 7.552, "b": 7.927, "c": 3.928}, "sites": [["Mn", "4i", 0, 0.2364, 0], ["Fe", "2c", 0.5, 0, 0.5], ["Pt", "2d", 0, 0, 0.5], ["Pt", "4f", 0.25, 0.25, 0.5], ["Pt", "4g", 0.272, 0, 0]], "relaxed_in": "r²SCAN", "starting_structure": "a calculated one from the Open Quantum Materials Database"}, "ground_state": {"method": "r²SCAN", "program": "dft", "energy_above_hull_meV_per_atom": 12, "magnetic_order": "ferrimagnetic"}, "notes_on_the_results": {"notes": ["By Löwdin's projections in the DFT code, Pt1's d orbitals hold 9.10 electrons, and dxy + dx²−y² − (dxz + dyz)/2 − dz² is −0.09, with z along the axis of Vzz; Pt2's d orbitals hold 9.08 electrons, and dxy + dx²−y² − (dxz + dyz)/2 − dz² is −0.05, with z along the axis of Vzz; Pt3's d orbitals hold 9.08 electrons, and dxy + dx²−y² − (dxz + dyz)/2 − dz² is −0.06, with z along the axis of Vzz. These counts move charge from anions to cations, so they compare only between sites with like neighbours, and to about 0.03 electron. A positive imbalance makes Vzz more positive, but uneven p orbitals, which aren't counted, often outweigh it.", "The gradient at Pt1, Pt2 and Pt3 is what is left of large parts that cancel.", "At Mn and Fe, a coarser mesh of k-points may change the gradient by up to a quarter, or by 0.04 × 10²¹ V/m² where it is small.", "We haven't compared a gradient at Pt1, Pt2 and Pt3 with measurement, so the known error doesn't cover it.", "Where the asymmetry is near 1, Vzz's sign and axis say little."]}, "run_times": {"this_property": ["r²SCAN single point with electric field gradients (8 atoms, 3,388 k-points, spin-polarised): 1.9 min on 16 vCPUs (Intel Xeon).", "r²SCAN single point with electric field gradients on a coarser k-mesh as a check (8 atoms, 1,584 k-points, spin-polarised): 96 s on 16 vCPUs (Intel Xeon).", "r²SCAN single point (8 atoms, 792 k-points, spin-polarised): 45 s on 16 vCPUs (AMD EPYC).", "Together these used 68 vCPU-minutes."]}}